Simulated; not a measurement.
{"formula": "Mg3Te2Se", "space_group": "Cc", "property": "point defect", "of": {"defect": "Te vacancy", "site": ["Te", "4a", 0.3874, 0.254, 0.6392]}, "method": {"name": "DD-RSH-CAM supercell at one k-point, with the atoms held where r²SCAN+rVV10 left them after a search in PBEsol, and corrected for its size", "program": "VASP 6.6.1, with our DFT code for the band gap and the permittivities, and pydefect 0.10.1 for the correction", "known_error": "Seven anion vacancies' levels were 0.2 eV from measured ones on average."}, "notes": ["VASP then ran DD-RSH-CAM on six of the defect's structures and on the perfect cell, with the atoms held. Those are the states that were stable in r²SCAN or might become so, and the hybrid hasn't tested any other charge. The valence-band top is the perfect cell's highest level, moved by r²SCAN's step from its k-point to the true top, and the gap of 3.9 eV is DD-RSH-CAM's by our DFT code. These values leave out spin–orbit coupling, which narrows the ground state's gap by 0.19 eV. DD-RSH-CAM's share of exact exchange falls from 100% at short range to 21% at long range, which is the inverse of the crystal's electronic permittivity, and is half way between at 0.4 Å.", "The remaining notes are on the crystal's structure and ground state.", "The gap in r²SCAN+rVV10 is typically 20 to 30% too narrow, by our tests.", "With spin–orbit coupling a gap in r²SCAN+rVV10 is usually too narrow, so it needn't be nearer the real one than the gap without."], "caution": "Some of these results are doubtful; see the notes after them.", "values": {"host_band_gap_eV": 3.92, "stable_charges": [2, 0, -1, -2], "transition_levels": [{"charges": "+2/0", "above_valence_band_eV": 2.22, "below_conduction_band_eV": 1.71}, {"charges": "0/-1", "above_valence_band_eV": 3.4, "below_conduction_band_eV": 0.52}, {"charges": "-1/-2", "above_valence_band_eV": 3.84, "below_conduction_band_eV": 0.08}]}, "structure": {"cell": {"a": 7.672, "b": 13.301, "c": 7.658, "beta": 109.33}, "sites": [["Mg", "4a", 0, 0.0735, 0], ["Mg", "4a", 0.0055, 0.239, 0.5225], ["Mg", "4a", 0.0302, 0.416, 0.023], ["Te", "4a", 0.3851, 0.0843, 0.1393], ["Te", "4a", 0.3874, 0.254, 0.6392], ["Se", "4a", 0.3868, 0.4202, 0.1406]], "relaxed_in": "r²SCAN+rVV10", "starting_structure": "a calculated one from the Alexandria database"}, "ground_state": {"method": "r²SCAN+rVV10", "program": "our DFT code", "energy_above_hull_meV_per_atom": 18, "magnetic_order": "none"}, "notes_on_the_results": {"notes": ["Charges from +2 to −4 were calculated, in a supercell of 48 atoms whose images lie 11.7 Å apart. There, at one mean-value k-point, away from Γ, VASP relaxed 22 defect structures with PBEsol, and then, with r²SCAN+rVV10, the best at each charge that the defect held. A relaxation stops, often at its first step in the second functional, once it is predicted to gain under 4 meV more in the first or 8 meV in the second, and that gain is counted. One that runs out of steps may have up to 50 meV left. The size correction (after Kumagai and Oba) uses a static permittivity of 7.1. Of two sites it is on the one that is lowest at a charge of +2, by 0.01 eV in PBEsol. Its other charges were started only there, and on another site its levels may differ.", "As the Fermi level rises through the gap, the defect's charge goes from +2 to 0, then −1, then −2. (+2/0) lies 2.22 eV above the valence-band top and 1.71 eV below the conduction-band bottom. It takes more than one electron at once (negative U), and there the charge +1 lies 0.13 eV higher. (0/−1) lies 3.40 eV above the valence-band top and 0.52 eV below the conduction-band bottom. (−1/−2) lies 3.84 eV above the valence-band top and 0.08 eV below the conduction-band bottom.", "Counting from the valence-band top, the study from r²SCAN+rVV10's energies, in HSE06's gap of 3.2 eV, has (+2/0) at 1.63 eV; (0/−1) at 2.94 eV. That puts (+2/0) 1.57 eV and (0/−1) 0.27 eV below HSE06's conduction-band bottom.", "At a charge of +2, its 4 nearest Mg (at first 2.78 Å away) move about 0.65 Å outwards. At a charge of 0, its 4 nearest Mg (at first 2.78 Å away) move by 0.2 to 0.5 Å inwards. At a charge of −1, with one unpaired electron and 45% of the atoms' spin on three Mg, its 4 nearest Mg (at first 2.78 Å away) move by 0.4 to 0.7 Å inwards. At a charge of −2, its 4 nearest Mg (at first 2.78 Å away) move by 0.5 to 0.7 Å inwards.", "That near the conduction-band bottom, and at so high a charge, (−1/−2) may not lie in the gap at all, given the error of the correction for the cell's size."]}, "run_times": {"this_property": ["Our DFT code, r²SCAN DFPT permittivity and Born charges with their ground state (12 atoms, 36 k-points, further k-points of its own for the field's response): 5.5 min on 4 vCPUs (Intel Xeon Platinum 8488C).", "Our DFT code, RPA@r²SCAN dielectric matrix at one q-point with its ground state (12 atoms, 1 k-point, 1,538 empty bands, 150 eV screening cutoff): 24 s on 16 vCPUs (AMD EPYC).", "Our DFT code, DD-RSH-CAM single point (12 atoms, 3×3×3 k-mesh): 84 s on 16 vCPUs (AMD EPYC).", "Our DFT code, DD-RSH-CAM's screened stand-in single point with band energies (12 atoms, 3×3×3 k-mesh, bands at 3 k-points): 2.4 min on 16 vCPUs (AMD EPYC).", "Our DFT code, r²SCAN single point, 2 runs (12 atoms): 9 s (3×3×3 k-mesh) and 24 s (5×5×5 k-mesh) on 4 vCPUs (AMD EPYC).", "Our DFT code, r²SCAN single point with band energies (12 atoms, 3×3×3 k-mesh, bands at 72 k-points): 13 s on 16 vCPUs (AMD EPYC).", "Our DFT code, r²SCAN single point with band energies (12 atoms, 3×3×3 k-mesh, bands at 13 k-points): 17 s on 4 vCPUs (AMD EPYC).", "Our DFT code, HSE06 single point with band energies (12 atoms, 20 k-points, bands at 2 k-points): 1.7 min on 16 vCPUs (AMD EPYC).", "Our DFT code, r²SCAN single point with band energies (12 atoms, 4×4×4 k-mesh, bands at 4 k-points): 24 s on 4 vCPUs (AMD EPYC).", "Our DFT code, r²SCAN DFPT Γ-point phonons, permittivity and Born charges with their ground state (12 atoms, 3×3×3 k-mesh, further k-points of its own for the field's response): 80 s on 16 vCPUs (AMD EPYC).", "pydefect, finite-size charge corrections, 31 runs: 2 to 3 s each on 4 vCPUs, summing to 72 s.", "Its runs, timed or not, include those on the perfect crystal, and the semilocal search for the defect's structures."]}}